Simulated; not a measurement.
{"formula": "Na2TlIrCl8", "space_group": "P2/m", "property": "spin–orbit splittings at the band edges", "method": {"name": "r²SCAN with spin–orbit coupling", "program": "dft", "known_error": "In our tests on 11 semiconductors with no atom heavier than tellurium, r²SCAN's split-off energies were typically 5% under the measured ones (in Carrier and Wei, arXiv:cond-mat/0403409), while its gaps are usually too narrow, and its spin splittings have had only one test against measurement (Sakano et al., arXiv:1205.3005)."}, "notes": ["The bands, and so the gap, were made self-consistent with spin–orbit coupling, with no atom moved.", "The crystal has an inversion, which with time reversal keeps every level twofold, so no band's spins are split.", "Coordinates of k are in the reciprocal axes of the conventional cell."], "caution": "The crystal's structure or ground state is in some doubt; see the notes after the results.", "values": {"r²SCAN_gap_without_the_coupling_eV": 0.94, "r²SCAN_gap_with_the_coupling_eV": 0.89, "valence_top_at": "zone-boundary point k = (0.5, 0.5, −0.5)", "conduction_bottom_at": "near k = (0.19, 0.49, −0.2)", "valence_spin_splitting_meV": 0, "valence_spin_splitting_coefficient_α_eV_Å": 0, "conduction_spin_splitting_meV": 0, "conduction_spin_splitting_coefficient_α_eV_Å": 0}, "structure": {"cell": {"a": 5.949, "b": 7.748, "c": 6.281, "beta": 92.81}, "sites": [["Na", "2i", 0, 0.2639, 0], ["Tl", "1g", 0.5, 0, 0.5], ["Ir", "1h", 0.5, 0.5, 0.5], ["Cl", "2m", 0.2427, 0, 0.165], ["Cl", "2n", 0.273, 0.5, 0.1828], ["Cl", "4o", 0.2775, 0.2812, 0.6376]], "relaxed_in": "r²SCAN+rVV10", "starting_structure": "a calculated one from the Alexandria database"}, "ground_state": {"method": "r²SCAN+rVV10", "program": "dft", "energy_above_hull_meV_per_atom": 58, "magnetic_order": "none"}, "notes_on_the_results": {"notes": ["Without the coupling, neither edge is a threefold level that lies clear of the other bands, so no split-off energy is given.", "The remaining notes are on the crystal's structure and ground state.", "In our tests on compounds of Rh, Ir, Pd, Pt or Au with oxygen or a halogen, so narrow a gap in r²SCAN+rVV10 was typically 45 to 65% narrower than HSE06's, which may itself be too wide."]}, "run_times": {"this_property": ["r²SCAN single point, 2 runs (12 atoms): 13 s (36 k-points) and 28 s (144 k-points) on 4 vCPUs (Intel Xeon).", "r²SCAN single point with band energies, 2 runs (12 atoms, 90 k-points): 13 s (bands at 166 k-points) and 15 s (bands at 52 k-points) on 16 vCPUs (Intel Xeon).", "r²SCAN single point with band energies (12 atoms, 90 k-points, bands at 20 k-points): 22 s on 4 vCPUs (Intel Xeon).", "r²SCAN+SOC single point with band energies (12 atoms, 60 k-points, with a search for the band edges over many further k-points): 29 s on 16 vCPUs (Intel Xeon).", "Together these used 19 vCPU-minutes."]}}